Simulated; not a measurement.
{"formula": "Ti3Ta2C4", "space_group": "C2/m", "property": "Bader charges", "method": {"name": "r²SCAN, with Bader's analysis of the density", "program": "our DFT code", "known_error": "In our tests on over 100 crystals, our DFT code's and VASP's mean charges of an element differed by 0.01 e in the median, and by about 0.3 e at most, in perchlorates, where our DFT code's match a calculation with all the electrons."}, "notes": ["Sites are numbered by element in the order of the structure's list, and are given only where an element's atoms differ by 0.05 e or more.", "A Bader charge is not an oxidation state: in a salt it's usually smaller, and in an alloy it also counts how the atoms share the space.", "Our own script averages the atoms' charges, and gives any maximum of the density on a bond between two like atoms of a non-metal or metalloid to those atoms.", "Electrons between the atoms, as in an electride, count as an atom's unless the density has a maximum there.", "The values leave out spin–orbit coupling."], "structure": {"cell": {"a": 10.206, "b": 3.108, "c": 7.524, "beta": 119.34}, "sites": [["Ti", "2a", 0, 0, 0], ["Ti", "4i", 0.2063, 0, 0.812], ["Ta", "4i", 0.3971, 0, 0.6106], ["C", "4i", 0.1995, 0, 0.2992], ["C", "4i", 0.3984, 0, 0.1009]], "relaxed_in": "r²SCAN", "starting_structure": "a calculated one from the Alexandria database"}, "values": {"mean_charges_e": {"Ti": 1.69, "Ta": 1.37, "C": -1.95}, "charges_of_unlike_sites_e": {"Ti1": 1.74, "Ti2": 1.66}, "mean_basin_volumes_Å3": {"Ti": 8.4, "Ta": 14.8, "C": 12.3}}, "ground_state": {"method": "r²SCAN", "program": "our DFT code", "energy_above_hull_meV_per_atom": 35, "magnetic_order": "none"}, "run_times": {"this_property": ["Our DFT code, r²SCAN single point with Bader charges (9 atoms, 882 k-points): 11 s on 16 vCPUs (AMD EPYC)."]}}